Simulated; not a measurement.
{"formula": "Pt0.952W0.048Se2", "space_group": "P-3m1", "property": "random alloy", "of": {"alloy": "Pt1-xWxSe2", "x": 0.048}, "method": {"name": "r²SCAN+rVV10 on a special quasirandom cell of 63 atoms, at 0 K and without the entropy of mixing", "program": "The DFT code, and icet 4.0 for the arrangement", "known_error": "We have no test on such alloys, and in our tests on eight alloys of two metals, the mixing energy missed the measured or fitted one by 17 meV per atom on average, and by 48 in Cu–Au."}, "notes": ["Those differ slightly, which adds to the error of any difference between the runs, and can by itself fail a check.", "In our tests two codes' mixing energies differed by up to 1.3 meV per atom, which here would be 0.09 eV in the interaction parameter.", "Neither end member was found to have moments, and the cell was calculated without spin.", "The cell holds a single W atom, so it shows an isolated impurity and no clusters.", "The distances are means over each shared site's 6 nearest atoms.", "The formation energy is relative to fcc Pt, bcc W and trigonal Se.", "Our list of phases has no other structure of this formula, so none was compared."], "values": {"mixing_energy_meV_per_atom": 20.2, "interaction_parameter_eV_per_shared_site": 1.339, "formation_energy_eV_per_atom": -0.417, "density_g_per_cm3": 9.13, "volume_Å3_per_atom": 21.38, "volume_above_vegards_law_percent": 1.0, "mean_nearest_neighbour_distances_Å": {"Pt–Se": 2.52, "W–Se": 2.56}}, "structure": {"cell": {"a": 3.711, "c": 5.379}, "sites": [[{"Pt": 0.952, "W": 0.048}, "1a", 0, 0, 0], ["Se", "2d", "1/3", "2/3", 0.2451]], "relaxed_in": "r²SCAN+rVV10", "starting_structure": "one between the relaxed PtSe2 and WSe2, both begun in the structure of PtSe2, which is a measured one from the Crystallography Open Database"}, "ground_state": {"method": "r²SCAN+rVV10", "program": "dft", "energy_above_hull_meV_per_atom": 34}, "notes_on_the_results": {"notes": ["WSe2 keeps this space group, but differs much from PtSe2 in its atoms' places or its cell's shape, and the mixing energy and Vegard's law are taken from that form.", "By a learned potential, WSe2 would distort in this structure and gain 169 meV per atom. Its energy and volume leave that out, while the alloy's cell was free to distort, so the mixing energy may be too low, and the departure from Vegard's law may be the distortion's.", "Among measured and predicted phases the hull is of PtSe2 (P-3m1) and WSe2 (P6_3/mmc), and lies 14 meV per atom below those end members.", "The mixing energy takes the end members on the cell's own k-points, and would be 20.3 meV per atom with them on their usual meshes. In our tests on small cells of metals, the k-points left errors of up to 4 meV per atom in the mixing energy.", "The structure is the supercell's average, in PtSe2's symmetry, and the atoms lie up to 0.46 Å from its sites. A learned potential took the relaxation's first steps, and DFT finished it."]}, "run_times": {"this_property": ["r²SCAN+rVV10 single point, 11 runs: from 4 s (3 atoms, 700 k-points, light settings) to 12 s (6 atoms, 288 k-points, spin-polarised, light settings) on 4 vCPUs, summing to 82 s.", "r²SCAN+rVV10 single point, 5 runs: from 8 s (6 atoms, 288 k-points, spin-polarised, light settings) to 5.3 min (63 atoms, 80 k-points) on 16 vCPUs (AMD EPYC), summing to 6.1 min.", "r²SCAN+rVV10 relaxation, 7 runs (3 atoms): from 8 s (288 k-points, 8 steps) to 38 s (3,888 k-points, 6 steps) on 4 vCPUs, summing to 2.0 min.", "r²SCAN+rVV10 relaxation, 2 runs: 10 s (3 atoms, 4,000 k-points, 6 steps) and 11 min (63 atoms, 48 k-points, 8 steps) on 16 vCPUs (AMD EPYC).", "r²SCAN+rVV10 single point with band energies, 4 runs (3 atoms, 864 k-points): from 6 s (bands at 14 k-points) to 18 s (bands at 1,251 k-points) on 4 vCPUs, summing to 45 s.", "r²SCAN+rVV10 single point with density of states (3 atoms, 2,673 k-points): 13 s on 4 vCPUs (Intel Xeon 6975P-C).", "r²SCAN+rVV10+SOC single point with density of states (3 atoms, 2,673 k-points): 25 s on 4 vCPUs (Intel Xeon 6975P-C).", "r²SCAN+rVV10+SOC single point with band energies (3 atoms, 2,673 k-points, bands at 11 k-points): 55 s on 4 vCPUs (Intel Xeon Platinum 8259CL).", "The learned potential PET-MAD, first guess at the structure, which DFT may not use (3 atoms): 9 s on 4 vCPUs (AMD EPYC).", "The learned potential PET-MAD, relaxations of the shaken end members, with the choice of their supercell, 2 runs: 39 s (63 atoms) and 1.7 min (105 atoms) on 4 vCPUs (Intel Xeon).", "HSE06 single point with band energies (3 atoms, 245 k-points, bands at 9 k-points): 13 s on 16 vCPUs (AMD EPYC).", "HSE06 single point with band energies (3 atoms, 243 k-points, bands at 9 k-points): 47 s on 16 vCPUs (AMD EPYC).", "icet and the learned potential PET-MAD, search for a special quasirandom structure, and its relaxation to start DFT from (63 atoms): 45 s on 4 vCPUs (Intel Xeon).", "Together these used 5.4 vCPU-hours.", "Of these, the runs added for a random alloy's supercell (methods run: r²SCAN+rVV10, a learned potential, HSE06) used 5.3 vCPU-hours.", "A calculation may also rest on runs that weren't added for it.", "Its runs, timed or not, include those on its pure end members."]}}